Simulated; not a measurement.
{"formula": "LaGeBO5", "space_group": "P3_1", "property": "large polarons", "method": {"name": "r²SCAN, by Fröhlich's model and Feynman's solution of it, from the band masses, the Born charges and the vibrations at Γ", "program": "dft", "known_error": "In our tests on six simple semiconductors and halides, the electrons' coupling lay within 20% of the value that follows from measurements in five (listed by Devreese, arXiv:cond-mat/0004497) and was half of it in CuCl (whose measured phonon we took from memory), and holes, edges of d or f bands and compounds of Pb, Bi or Po weren't tested."}, "notes": ["Masses are in electron masses, at the polar phonons' energy from each band edge, and α is the Fröhlich coupling. The model leaves out short-range forces, which can trap a carrier whatever its α.", "Here k is in the reciprocal vectors of the cell that is given.", "The remaining notes are on the crystal's structure and ground state.", "The gap in r²SCAN is typically 20 to 30% too narrow, by our tests."], "caution": "Some of these results are doubtful; see the notes after them.", "values": {"electron_frohlich_coupling": 2.53, "electron_polaron_binding_meV": 162, "electron_polaron_mass_m_e": 1.1, "hole_frohlich_coupling": 8.2, "hole_polaron_binding_meV": null, "hole_polaron_mass_m_e": null, "mean_longitudinal_polar_phonon_meV": 62}, "structure": {"cell": {"a": 7.016, "c": 6.866}, "sites": [["La", "3a", 0.0017, 0.412, 0], ["Ge", "3a", 0.4207, 0.006, 0.167], ["B", "3a", 0.0144, 0.8992, 0.9736], ["O", "3a", 0.0137, 0.0571, 0.11], ["O", "3a", 0.1394, 0.6126, 0.6728], ["O", "3a", 0.1549, 0.3479, 0.3452], ["O", "3a", 0.3266, 0.1419, 0.3257], ["O", "3a", 0.5478, 0.3897, 0.6564]], "relaxed_in": "r²SCAN", "starting_structure": "a measured one from the Crystallography Open Database"}, "ground_state": {"method": "r²SCAN", "program": "dft", "energy_above_hull_meV_per_atom": 0, "magnetic_order": "none"}, "notes_on_the_results": {"notes": ["ε∞ is 3.45 and ε₀ is 11.5, and 1/ε∞ − 1/ε₀, as a mean over directions, is 0.202. The longitudinal polar modes that screen most lie between 26 and 129 meV. One mean stands for them only roughly.", "Electrons, at Γ: the conductivity mass is 0.64, and α uses ⟨√m⟩² = 0.64. Summed over the polar modes, α is 2.53, and with a mean phonon of 62 meV the length √(ħ/2mω) is 9.8 Å. The polaron is bound by 162 meV, and its mass is 1.1.", "Holes, at a point near k = (0.33, 0.33, 0.01): the conductivity mass is 2.6, and α uses ⟨√m⟩² = 6.8. Summed over the polar modes, α is 8.20, and with a mean phonon of 63 meV the length √(ħ/2mω) is 3.0 Å. The polaron is bound by 629 meV, and its mass is 2000. With the band's anisotropy, the coupling is taken to add to the polaron's mass as α = 14.88 would in a round band. By direction and band, the masses run from about 0.91 to 67 or more, so one mass stands for them only roughly. The polaron's binding and mass count as no value, since so strongly coupled a carrier may well trap itself and hop, which a large polaron's model doesn't describe. At Γ the valence bands are within 0.02 eV of this edge, which a parabola with that conductivity mass wouldn't be, so the holes' values are rough."]}, "run_times": {"this_property": ["r²SCAN DFPT Γ-point phonons, permittivity and Born charges with their ground state (24 atoms, 4×4×4 k-mesh, further k-points of its own for the field's response): 65 s on 16 vCPUs (AMD EPYC).", "r²SCAN single point with band energies, 4 runs (24 atoms, 4×4×4 k-mesh): from 11 s (bands at 30 k-points) to 32 s (bands at 134 k-points) on 16 vCPUs (AMD EPYC), summing to 76 s.", "r²SCAN single point with band energies (24 atoms, 4×4×4 k-mesh, bands at 1 k-point): 18 s on 4 vCPUs (AMD EPYC).", "Together these used 39 vCPU-minutes."]}}